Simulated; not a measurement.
{"formula": "Cs3BaPb2F9", "space_group": "P-3m1", "property": "electric field gradients and quadrupole couplings", "method": {"name": "r²SCAN", "program": "dft", "known_error": "In our tests on 74 crystals, 83 quadrupole couplings of various elements lay typically 10% from the measured ones, and within 25% four times in five, though small ones can be far off."}, "notes": ["The gradients are for atoms at rest. Vzz is the tensor's principal value of largest size. A coupling is the size of eQVzz/h, for the isotope's tabulated quadrupole moment Q (Stone, IAEA, INDC(NDS)-0833, 2021). A site's number counts its element's sites in the structure's order.", "Spin–orbit coupling is left out, which can move the gradients at and beside Pb. In our tests it moved some heavy elements' by next to nothing, and Bi's in Bi₂Se₃ by over half.", "We haven't compared a gradient at Pb with measurement, so the known error doesn't cover it.", "The remaining notes are on the crystal's structure and ground state.", "Without spin–orbit coupling, the gap in r²SCAN of a halide of Tl or Pb is typically about 10% too narrow.", "With spin–orbit coupling a gap in r²SCAN is usually too narrow, so it needn't be nearer the real one than the gap without."], "structure": {"cell": {"a": 6.879, "c": 8.705}, "sites": [["Cs", "1a", 0, 0, 0], ["Cs", "2d", "1/3", "2/3", 0.2908], ["Ba", "1b", 0, 0, 0.5], ["Pb", "2d", "1/3", "2/3", 0.8333], ["F", "3e", 0.5, 0, 0], ["F", "6i", 0.1659, 0.8341, 0.6828]], "relaxed_in": "r²SCAN", "starting_structure": "a calculated one from the Alexandria database"}, "values": {"sites": {"Cs1": {"Vzz_1e21_V_per_m2": -0.36, "asymmetry": 0.0, "isotope": "133Cs", "quadrupole_coupling_size_MHz": 0.03, "highest_NQR_line_MHz": 0.006}, "Cs2": {"Vzz_1e21_V_per_m2": 0.8, "asymmetry": 0.0, "isotope": "133Cs", "quadrupole_coupling_size_MHz": 0.066, "highest_NQR_line_MHz": 0.014}, "Ba": {"Vzz_1e21_V_per_m2": -9.08, "asymmetry": 0.0, "Vzz_axis": "along c", "isotope": "137Ba", "quadrupole_coupling_size_MHz": 51.8, "highest_NQR_line_MHz": 25.9}, "Pb": {"Vzz_1e21_V_per_m2": 1.31, "asymmetry": 0.0}, "F1": {"Vzz_1e21_V_per_m2": 3.2, "asymmetry": 0.05}, "F2": {"Vzz_1e21_V_per_m2": 1.36, "asymmetry": 0.24}}}, "ground_state": {"method": "r²SCAN", "program": "dft", "energy_above_hull_meV_per_atom": 40, "magnetic_order": "none"}, "run_times": {"this_property": ["r²SCAN single point with electric field gradients (15 atoms, 144 k-points): 24 s on 4 vCPUs (Intel Xeon)."]}}